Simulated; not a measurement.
{"series": "Responses to fields and strains: Hf0.5Zr0.5O2 with n Ti on cation sites, in a cell of 32 formula units, as a (001) film at 0% strain", "what_changes": "the number n", "about": "These values are gathered from the members' own records, and the series may have further members that aren't given here. A pair of members is compared in the methods that have both. The methods disagree on it if two put it in opposite orders, each by more than any stated margin, and it's otherwise too close to tell if one is within that margin. Signs are counted likewise. A percentage is null where the mean size is within the margin. Agreement between methods doesn't show that they're right.", "quantities": [{"quantity": "the polar phase's static permittivity normal to the film", "methods_and_checks": ["DFT, for one domain at 0 K, from structures that the learned potential PET-MAD proposed. Each functional has its own relaxations. Against measurements, the static permittivity of stress-free cells in r²SCAN+rVV10 had errors of −31 to +145% (8 values) in HfO2 and its alloys and −11 to +27% (6 values) in ZrO2 and its alloys."], "members": [{"member": "n = 0 (Hf16Zr16O64)", "r²SCAN+rVV10": 23.8, "r²SCAN": 24.6, "PBEsol": 24.6, "LDA": 23.0}, {"member": "n = 2 (Hf15Zr15Ti2O64)", "r²SCAN+rVV10": 26.6, "r²SCAN": 28.2, "PBEsol": 27.3, "LDA": 24.7}, {"member": "n = 4 (Hf14Zr14Ti4O64)", "r²SCAN+rVV10": 30.4, "r²SCAN": 32.3, "PBEsol": 30.9, "LDA": 26.9}], "agreement": {"margin": 0.3, "all methods": {"on_each_member's_sign": {"agree": 3, "disagree": 0}, "on_each_pair's_order": {"agree": 3, "disagree": 0}}, "r²SCAN against r²SCAN+rVV10": {"on_each_member's_sign": {"agree": 3, "disagree": 0}, "on_each_pair's_order": {"agree": 3, "disagree": 0}, "mean_difference": 1.43, "mean_absolute_difference_as_percent_of_the_mean_size": 5.3, "mean_absolute_difference_in_changes_between_members_as_percent_of_their_mean_size": 16.7}, "PBEsol against r²SCAN+rVV10": {"on_each_member's_sign": {"agree": 3, "disagree": 0}, "on_each_pair's_order": {"agree": 3, "disagree": 0}, "mean_difference": 0.667, "mean_absolute_difference_as_percent_of_the_mean_size": 2.5, "mean_absolute_difference_in_changes_between_members_as_percent_of_their_mean_size": 4.5}, "LDA against r²SCAN+rVV10": {"on_each_member's_sign": {"agree": 3, "disagree": 0}, "on_each_pair's_order": {"agree": 3, "disagree": 0}, "mean_difference": -2.07, "mean_absolute_difference_as_percent_of_the_mean_size": 7.7, "mean_absolute_difference_in_changes_between_members_as_percent_of_their_mean_size": 40.9}}}, {"quantity": "the polar phase's e33, in C/m²", "methods_and_checks": ["DFT, for one domain at 0 K, from structures that the learned potential PET-MAD proposed. Each functional has its own relaxations. Signs are for an axis along the polarisation, as counted from the fluorite structure. This quantity wasn't checked against measurements in HfO2 or ZrO2."], "members": [{"member": "n = 0 (Hf16Zr16O64)", "r²SCAN+rVV10": -1.52, "r²SCAN": -1.38, "PBEsol": -1.44, "LDA": -1.61}, {"member": "n = 2 (Hf15Zr15Ti2O64)", "r²SCAN+rVV10": -1.81, "r²SCAN": -1.86, "PBEsol": -1.69, "LDA": -1.7}, {"member": "n = 4 (Hf14Zr14Ti4O64)", "r²SCAN+rVV10": -2.24, "r²SCAN": -2.18, "PBEsol": -2.07, "LDA": -1.88}], "agreement": {"margin": 0.015, "all methods": {"on_each_member's_sign": {"agree": 3, "disagree": 0}, "on_each_pair's_order": {"agree": 3, "disagree": 0}}, "r²SCAN against r²SCAN+rVV10": {"on_each_member's_sign": {"agree": 3, "disagree": 0}, "on_each_pair's_order": {"agree": 3, "disagree": 0}, "mean_difference": 0.05, "mean_absolute_difference_as_percent_of_the_mean_size": 4.5, "mean_absolute_difference_in_changes_between_members_as_percent_of_their_mean_size": 26.4}, "PBEsol against r²SCAN+rVV10": {"on_each_member's_sign": {"agree": 3, "disagree": 0}, "on_each_pair's_order": {"agree": 3, "disagree": 0}, "mean_difference": 0.123, "mean_absolute_difference_as_percent_of_the_mean_size": 6.6, "mean_absolute_difference_in_changes_between_members_as_percent_of_their_mean_size": 12.5}, "LDA against r²SCAN+rVV10": {"on_each_member's_sign": {"agree": 3, "disagree": 0}, "on_each_pair's_order": {"agree": 3, "disagree": 0}, "mean_difference": 0.127, "mean_absolute_difference_as_percent_of_the_mean_size": 10.1, "mean_absolute_difference_in_changes_between_members_as_percent_of_their_mean_size": 62.5}}}, {"quantity": "the polar phase's d33 with its plane clamped, in pm/V", "methods_and_checks": ["DFT, for one domain at 0 K, from structures that the learned potential PET-MAD proposed. Each functional has its own relaxations. Signs are for an axis along the polarisation, as counted from the fluorite structure. This quantity wasn't checked against measurements in HfO2 or ZrO2."], "members": [{"member": "n = 0 (Hf16Zr16O64)", "r²SCAN+rVV10": -3.88, "r²SCAN": -3.49, "PBEsol": -3.83, "LDA": -4.16}, {"member": "n = 2 (Hf15Zr15Ti2O64)", "r²SCAN+rVV10": -4.77, "r²SCAN": -4.98, "PBEsol": -4.61, "LDA": -4.44}, {"member": "n = 4 (Hf14Zr14Ti4O64)", "r²SCAN+rVV10": -6.26, "r²SCAN": -6.02, "PBEsol": -6.03, "LDA": -5.03}], "agreement": {"margin": 0.05, "all methods": {"on_each_member's_sign": {"agree": 3, "disagree": 0}, "on_each_pair's_order": {"agree": 3, "disagree": 0}}, "r²SCAN against r²SCAN+rVV10": {"on_each_member's_sign": {"agree": 3, "disagree": 0}, "on_each_pair's_order": {"agree": 3, "disagree": 0}, "mean_difference": 0.14, "mean_absolute_difference_as_percent_of_the_mean_size": 5.6, "mean_absolute_difference_in_changes_between_members_as_percent_of_their_mean_size": 25.2}, "PBEsol against r²SCAN+rVV10": {"on_each_member's_sign": {"agree": 3, "disagree": 0}, "on_each_pair's_order": {"agree": 3, "disagree": 0}, "mean_difference": 0.147, "mean_absolute_difference_as_percent_of_the_mean_size": 3.0, "mean_absolute_difference_in_changes_between_members_as_percent_of_their_mean_size": 7.6}, "LDA against r²SCAN+rVV10": {"on_each_member's_sign": {"agree": 3, "disagree": 0}, "on_each_pair's_order": {"agree": 3, "disagree": 0}, "mean_difference": 0.427, "mean_absolute_difference_as_percent_of_the_mean_size": 12.3, "mean_absolute_difference_in_changes_between_members_as_percent_of_their_mean_size": 63.4}}}, {"quantity": "the tetragonal phase's static permittivity normal to the film, with its fourfold axis in the film's plane", "methods_and_checks": ["DFT, for one domain at 0 K, from structures that the learned potential PET-MAD proposed. Each functional has its own relaxations. Against measurements, the static permittivity of stress-free cells in r²SCAN+rVV10 had errors of −31 to +145% (8 values) in HfO2 and its alloys and −11 to +27% (6 values) in ZrO2 and its alloys."], "members": [{"member": "n = 0 (Hf16Zr16O64)", "r²SCAN+rVV10": 91.2, "r²SCAN": 117.8, "PBEsol": 100.1, "LDA": 71.7}, {"member": "n = 2 (Hf15Zr15Ti2O64)", "note": "In r²SCAN+rVV10, r²SCAN and PBEsol the tetragonal cell has distorted with the cell's own period, and only 57 to 77% of the Hf and Zr that could have eight bonds keep them. That can halve its permittivity.", "r²SCAN+rVV10": 79.0, "r²SCAN": 57.9, "PBEsol": 80.9, "LDA": 66.4}, {"member": "n = 4 (Hf14Zr14Ti4O64)", "note": "In every method the tetragonal cell has distorted with the cell's own period, and only 46 to 54% of the Hf and Zr that could have eight bonds keep them. That can halve its permittivity.", "r²SCAN+rVV10": 51.1, "r²SCAN": 50.9, "PBEsol": 50.5, "LDA": 52.9}], "agreement": {"margin": 0.7, "all methods": {"on_each_member's_sign": {"agree": 3, "disagree": 0}, "on_each_pair's_order": {"agree": 3, "disagree": 0}}, "r²SCAN against r²SCAN+rVV10": {"on_each_member's_sign": {"agree": 3, "disagree": 0}, "on_each_pair's_order": {"agree": 3, "disagree": 0}, "mean_difference": 1.77, "mean_absolute_difference_as_percent_of_the_mean_size": 21.6, "mean_absolute_difference_in_changes_between_members_as_percent_of_their_mean_size": 119.0}, "PBEsol against r²SCAN+rVV10": {"on_each_member's_sign": {"agree": 3, "disagree": 0}, "on_each_pair's_order": {"agree": 3, "disagree": 0}, "mean_difference": 3.4, "mean_absolute_difference_as_percent_of_the_mean_size": 5.2, "mean_absolute_difference_in_changes_between_members_as_percent_of_their_mean_size": 23.7}, "LDA against r²SCAN+rVV10": {"on_each_member's_sign": {"agree": 3, "disagree": 0}, "on_each_pair's_order": {"agree": 3, "disagree": 0}, "mean_difference": -10.1, "mean_absolute_difference_as_percent_of_the_mean_size": 15.3, "mean_absolute_difference_in_changes_between_members_as_percent_of_their_mean_size": 53.1}}}, {"quantity": "the monoclinic phase's static permittivity normal to the film, with its long axis (when stress-free) along the film's normal and its twofold axis in the film's plane", "methods_and_checks": ["DFT, for one domain at 0 K, from structures that the learned potential PET-MAD proposed. Each functional has its own relaxations. Against measurements, the static permittivity of stress-free cells in r²SCAN+rVV10 had errors of −31 to +145% (8 values) in HfO2 and its alloys and −11 to +27% (6 values) in ZrO2 and its alloys."], "members": [{"member": "n = 0 (Hf16Zr16O64)", "r²SCAN+rVV10": 15.4, "r²SCAN": 15.8, "PBEsol": 16.1, "LDA": 15.2}, {"member": "n = 2 (Hf15Zr15Ti2O64)", "r²SCAN+rVV10": 16.3, "r²SCAN": 16.7, "PBEsol": 16.9, "LDA": 15.9}, {"member": "n = 4 (Hf14Zr14Ti4O64)", "r²SCAN+rVV10": 16.9, "r²SCAN": 17.3, "PBEsol": 17.4, "LDA": 16.4}], "agreement": {"margin": 0.2, "all methods": {"on_each_member's_sign": {"agree": 3, "disagree": 0}, "on_each_pair's_order": {"agree": 3, "disagree": 0}}, "r²SCAN against r²SCAN+rVV10": {"on_each_member's_sign": {"agree": 3, "disagree": 0}, "on_each_pair's_order": {"agree": 3, "disagree": 0}, "mean_difference": 0.4, "mean_absolute_difference_as_percent_of_the_mean_size": 2.5, "mean_absolute_difference_in_changes_between_members_as_percent_of_their_mean_size": 0.0}, "PBEsol against r²SCAN+rVV10": {"on_each_member's_sign": {"agree": 3, "disagree": 0}, "on_each_pair's_order": {"agree": 3, "disagree": 0}, "mean_difference": 0.6, "mean_absolute_difference_as_percent_of_the_mean_size": 3.7, "mean_absolute_difference_in_changes_between_members_as_percent_of_their_mean_size": 13.3}, "LDA against r²SCAN+rVV10": {"on_each_member's_sign": {"agree": 3, "disagree": 0}, "on_each_pair's_order": {"agree": 3, "disagree": 0}, "mean_difference": -0.367, "mean_absolute_difference_as_percent_of_the_mean_size": 2.3, "mean_absolute_difference_in_changes_between_members_as_percent_of_their_mean_size": 20.0}}}]}